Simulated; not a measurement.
{"formula": "Sc3Pd12Sn", "space_group": "P4/mmm", "property": "relaxed structure and formation energy", "method": {"name": "r²SCAN", "program": "dft", "known_error": "On alloys and other crystals with few anions or none in our tests, it missed measured formation enthalpies by 0.05 eV per atom and volumes by 1.5% on average. Its competing phases and elements may have used any of our builds. Put on one zero, their energies agreed within 0.13 meV per atom in nine of ten, but about one magnetic run in fifty ended in another state."}, "notes": ["A learned potential took the relaxation's first steps, and DFT finished it. No distortion of lower symmetry was looked for, except any that an order of spins or orbitals brings, so the crystal may be unstable against one.", "The values with spin–orbit coupling rest on a further run, with no atom moved. All the others leave it out.", "The hull is built from a list of measured and predicted phases of these elements, in the same method. Most of those were relaxed by a learned potential and then loosely by DFT, which in a few left the potential's cell as it was.", "In our tests the cohesive energies of 22 transition metals missed by 0.4 eV per atom on average, and a compound carries its elements' errors in proportion.", "The states at the Fermi level are averaged over about 0.1 eV.", "A label such as Sc1 counts that element's sites, in the structure's order.", "The formation energy is relative to hcp Sc (ferromagnetic in r²SCAN, unlike the real metal; the moments lower that metal by about 40 meV per Sc atom), fcc Pd (ferromagnetic in r²SCAN, unlike the real metal; the moments lower that metal by about 10 meV per Pd atom) and grey Sn.", "Our list of phases has no other structure of this formula, so none was compared.", "r²SCAN puts grey tin, the reference for Sn, about 0.1 eV per atom too far below white tin, the metal (against the real difference in Mehl et al., arXiv:2010.07168). So a metal's formation energy can be about 0.1 eV too high for each Sn atom, as our fit to measured intermetallics also finds, with a wide scatter. That changes its energy above the hull only where elemental Sn is a competing phase."], "structure": {"cell": {"a": 3.985, "c": 15.897}, "sites": [["Sc", "1a", 0, 0, 0], ["Sc", "2g", 0, 0, 0.2486], ["Pd", "1c", 0.5, 0.5, 0], ["Pd", "1d", 0.5, 0.5, 0.5], ["Pd", "2h", 0.5, 0.5, 0.25], ["Pd", "4i", 0, 0.5, 0.1246], ["Pd", "4i", 0, 0.5, 0.3742], ["Sn", "1b", 0, 0, 0.5]], "relaxed_in": "r²SCAN", "before_relaxation": {"source": "a calculated one from the Alexandria database", "space_group": "P4/mmm", "cell": {"a": 4.019, "c": 16.052}, "sites": [["Sc", "1a", 0, 0, 0], ["Sc", "2g", 0, 0, 0.2483], ["Pd", "1c", 0.5, 0.5, 0], ["Pd", "1d", 0.5, 0.5, 0.5], ["Pd", "2h", 0.5, 0.5, 0.2498], ["Pd", "4i", 0, 0.5, 0.1244], ["Pd", "4i", 0, 0.5, 0.3739], ["Sn", "1b", 0, 0, 0.5]]}}, "values": {"formation_energy_eV_per_atom": -0.776, "energy_above_hull_meV_per_atom": 0, "cohesive_energy_eV_per_atom": 4.81, "band_gap_eV": 0.0, "states_at_fermi_level_per_eV_per_atom": 0.52, "unenhanced_sommerfeld_coefficient_mJ_per_K2_per_mol_of_atoms": 1.23, "density_g_per_cm3": 10.07, "volume_Å3_per_atom": 15.78, "magnetic_order": "none", "formation_energy_with_spin_orbit_eV_per_atom": -0.771, "band_gap_with_spin_orbit_eV": 0.0, "states_at_fermi_level_with_spin_orbit_per_eV_per_atom": 0.53, "dimensions_of_bonding": 3, "is_polar": false, "nearest_neighbours_Å": {"Sc–Pd": 2.8, "Pd–Pd": 2.81, "Pd–Sn": 2.82}, "neighbours": {"Sc1 and Sc2": "12 Pd at 2.80 to 2.82 Å [cuboctahedron]", "Pd1, Pd3 and Pd4": "8 Pd at 2.81 to 2.82 Å and 4 Sc at 2.80 to 2.82 Å [cuboctahedron]", "Pd2": "4 Sn at 2.82 Å and 8 Pd at 2.82 Å [cuboctahedron]", "Pd5": "8 Pd (2 at 2.81 and 6 at 2.82 Å), 2 Sc at 2.82 Å and 2 Sn at 2.82 Å [cuboctahedron]", "Sn": "12 Pd at 2.82 Å [cuboctahedron]"}, "shortest_distances_of_other_pairs_Å": {"Sc–Sc": 3.95, "Sn–Sn": 3.98, "Sc–Sn": 4.0}, "lowest_mixture_of_other_formulas": [{"formula": "Sc2Pd9Sn", "space_group": "P4/mmm", "share_of_atoms": 0.75, "formation_energy_eV_per_atom": -0.746, "structure_is_from": "Alexandria"}, {"formula": "ScPd3", "space_group": "Pm-3m", "share_of_atoms": 0.25, "formation_energy_eV_per_atom": -0.867, "structure_is_from": "the Materials Project"}], "energy_above_that_mixture_meV_per_atom": 0}, "notes_on_the_results": {"notes": ["The relaxed crystal is itself among the listed phases, one from Alexandria.", "No lower state came from starting with parallel spins."]}, "run_times": {"relaxation_and_ground_state": ["The learned potential PET-MAD, first guess at the structure, which DFT may not use (16 atoms): 13 s on 4 vCPUs (AMD EPYC).", "r²SCAN single point, 2 runs (16 atoms): 14 s (243 k-points, light settings) and 16 s (32 k-points, spin-polarised) on 4 vCPUs (AMD EPYC).", "r²SCAN single point, 3 runs (16 atoms): from 8 s (243 k-points, spin-polarised, light settings) to 21 s (864 k-points) on 16 vCPUs (AMD EPYC), summing to 42 s.", "r²SCAN relaxation (16 atoms, 196 k-points, 4 steps): 12 s on 16 vCPUs (AMD EPYC).", "r²SCAN single point with band energies (16 atoms, 196 k-points, bands at 111 k-points): 11 s on 16 vCPUs (AMD EPYC).", "r²SCAN single point with density of states (16 atoms, 98 k-points, 784-point k-mesh for the density of states): 9 s on 16 vCPUs (AMD EPYC).", "r²SCAN+SOC single point with density of states (16 atoms, 98 k-points, 784-point k-mesh for the density of states): 49 s on 16 vCPUs (AMD EPYC).", "Together these used 36 vCPU-minutes."]}}